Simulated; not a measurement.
{"formula": "FeNi6Pd2", "space_group": "C2/m", "property": "magnetocrystalline anisotropy and orbital moments", "method": {"name": "r²SCAN with spin–orbit coupling, in the projected form, by second variation, summed by tetrahedra", "program": "dft", "known_error": "On 20 ferromagnetic metals in our tests, given their measured structures and orders, it had the measured easy direction for 16 and the anisotropy constant within a factor of two for 10, but another order can reverse its sign. r²SCAN has no unique form for spins that can tilt. On 60 random magnets with small cells, in the DFT code but with smearing, older PAW data and coarser k-meshes, the spin–orbit part in its multicollinear form, which we trust less, differed from the projected form's by a median of 21%, and had the other sign for 6. In the projected form, second variation came within 10% of self-consistent runs for 56 of the 58 of those that had both."}, "notes": ["The anisotropy is for 0 K, and includes the dipolar energy. We haven't tested the orbital moments against measurements.", "An element's sites are numbered as they come in the structure.", "The remaining notes are on the crystal's structure and ground state.", "r²SCAN puts the magnetic metals Cr, Fe and Co too low in energy beside many of their compounds, so one that has been made can seem unstable, most of all where that element is among its competing phases.", "r²SCAN can give a metal moments that are too large, or that the real one lacks, and can choose the wrong order."], "caution": "Some of these results are doubtful; see the notes after them.", "structure": {"cell": {"a": 10.858, "b": 3.58, "c": 5.737, "beta": 108.4}, "sites": [["Fe", "2a", 0, 0, 0], ["Ni", "4i", 0.1202, 0, 0.6824], ["Ni", "4i", 0.2254, 0, 0.3254], ["Ni", "4i", 0.3305, 0, 0.0012], ["Pd", "4i", 0.4425, 0, 0.6697]], "relaxed_in": "r²SCAN", "starting_structure": "a calculated one from the Alexandria database"}, "values": {"anisotropy_constant_MJ_per_m3": 0.0028, "anisotropy_energy_meV_per_magnetic_atom": 0.0003, "easy_axis": "[1 0 0.83]", "hard_axis": "[−0.07 0 1]", "direction_is_clear_of_the_k_point_error": false, "spin_magnetisation_T": 0.91, "orbital_moments_μB": {"spins along [1 0 0.83]": {"Fe": 0.056, "Ni1": 0.056, "Ni2": 0.059, "Ni3": 0.052, "Pd": 0.025}, "spins along b": {"Fe": 0.054, "Ni1": 0.055, "Ni2": 0.055, "Ni3": 0.055, "Pd": 0.027}}}, "ground_state": {"method": "r²SCAN", "program": "dft", "energy_above_hull_meV_per_atom": 50, "magnetic_order": "ferromagnetic"}, "notes_on_the_results": {"notes": ["Spin–orbit coupling is added to the collinear state by second variation. In r²SCAN the spin moments within atomic spheres are Fe 3.27, Ni1 0.82, Ni2 0.84, Ni3 0.87, Pd 0.29 μB. The magnetic atoms are taken to be those of Fe, Ni1, Ni2 and Ni3.", "The easiest direction comes out as [1 0 0.83]. Spins along b cost 0.0003 meV per magnetic atom more, and along [−0.07 0 1], the hardest, 0.0072. The barrier between the first two is K = 0.003 MJ/m³, to within about 0.042 from the k-points and how they are summed. K is too near its error, so which direction is easier isn't settled.", "In meV per magnetic atom, the energy along b less that along [1 0 0.83] is made of +0.0027 from spin–orbit coupling in second variation with smearing, −0.0028 from removing the smearing and +0.0003 from the dipolar fields between the atoms (without a sample's shape). Half the change in each element's spin–orbit energy is Fe +0.0171, Ni −0.0518, Pd +0.0381. That splits what two elements cause together equally between them, and would add up to the first part if second order were exact. The shares leave out what removing the smearing adds, so they are at best a rough guide to which element causes the anisotropy.", "Orbital moments are means over a site's atoms, projected on orthogonalised (Löwdin) atomic orbitals, in second variation, and positive where parallel to the atom's spin.", "The anisotropy field 2|K|/M would be 0.0076 T and the hardness 0.06, but no field, magnetic hardness or energy product is given as a value, since K's sign isn't settled.", "The elements' parts nearly cancel, so second variation may be far off a self-consistent result.", "The dipolar part is summed over the spin density of the run without spin–orbit coupling. It leaves out each atom's field on itself, taking an atom to be all the points that lie nearest to it.", "In its projected form, r²SCAN sees the spin density only along the direction that is being tested, so a tilt of the spins away from that direction has no exchange field.", "The finest k-mesh has 3,456 points. The directions' energies are summed on it by tetrahedra, which have no smearing but converge more slowly with the k-mesh. The density, the spin and orbital moments and the elements' shares have a Gaussian smearing of 0.1 eV. The PAW data and the cutoff, of 561 eV, are the defaults of the DFT code."]}, "run_times": {"this_property": ["r²SCAN single point (9 atoms, 432 k-points, spin-polarised): 32 s on 8 vCPUs (Intel Xeon).", "NumPy and SciPy, dipolar sum over the spin density: 4 s on 8 vCPUs (Intel Xeon).", "r²SCAN single point with force-theorem magnetic anisotropy, continued from the converged state (9 atoms, 432 k-points, 3,456-point k-mesh for the non-self-consistent bands, spin-polarised): 5.3 min on 8 vCPUs (Intel Xeon).", "Together these used 47 vCPU-minutes."]}}